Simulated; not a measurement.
{"formula": "NaLaI4", "space_group": "P2/m", "property": "Bader charges", "method": {"name": "r²SCAN+rVV10, with Bader's analysis of the density", "program": "our DFT code", "known_error": "In our tests on over 100 crystals, our DFT code's and VASP's mean charges of an element differed by 0.01 e in the median, and by about 0.3 e at most, in perchlorates, where our DFT code's match a calculation with all the electrons."}, "notes": ["A Bader charge is not an oxidation state: in a salt it's usually smaller, and in an alloy it also counts how the atoms share the space.", "Our own script averages the atoms' charges, and gives any maximum of the density on a bond between two like atoms of a non-metal or metalloid to those atoms.", "The values leave out spin–orbit coupling.", "The remaining notes are on the crystal's structure and ground state.", "The gap of a halide in r²SCAN+rVV10 is typically 25 to 35% too narrow, by our tests.", "With spin–orbit coupling a gap in r²SCAN+rVV10 is usually too narrow, so it needn't be nearer the real one than the gap without."], "structure": {"cell": {"a": 6.967, "b": 4.631, "c": 7.802, "beta": 91.31}, "sites": [["Na", "1a", 0, 0, 0], ["La", "1f", 0, 0.5, 0.5], ["I", "2m", 0.2633, 0, 0.6658], ["I", "2n", 0.2514, 0.5, 0.1735]], "relaxed_in": "r²SCAN+rVV10", "starting_structure": "a calculated one from the Alexandria database"}, "values": {"mean_charges_e": {"Na": 0.86, "La": 1.88, "I": -0.69}, "mean_basin_volumes_Å3": {"Na": 10.1, "La": 23.1, "I": 54.0}}, "ground_state": {"method": "r²SCAN+rVV10", "program": "our DFT code", "energy_above_hull_meV_per_atom": 57, "magnetic_order": "none"}, "run_times": {"this_property": ["Our DFT code, r²SCAN+rVV10 single point with Bader charges (6 atoms, 144 k-points): 15 s on 4 vCPUs (AMD EPYC)."]}}